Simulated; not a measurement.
{"formula": "BaAg4Al", "space_group": "P-6m2", "property": "relaxed structure and formation energy", "method": {"name": "r²SCAN", "program": "dft", "known_error": "On alloys and other crystals with few anions or none in our tests, it missed measured formation enthalpies by 0.05 eV per atom and volumes by 1.5% on average. Its competing phases and elements may have used any of our builds. Put on one zero, their energies agreed within 0.13 meV per atom in nine of ten, but about one magnetic run in fifty ended in another state."}, "notes": ["A learned potential took the relaxation's first steps, and DFT finished it. No distortion of lower symmetry was looked for, except any that an order of spins or orbitals brings, so the crystal may be unstable against one.", "The hull is built from a list of measured and predicted phases of these elements, in the same method. Most of those were relaxed by a learned potential and then loosely by DFT, which in a few left the potential's cell as it was.", "In our tests the cohesive energies of 22 transition metals missed by 0.4 eV per atom on average, and a compound carries its elements' errors in proportion.", "The states at the Fermi level are averaged over about 0.1 eV.", "A label such as Ag1 counts that element's sites, in the structure's order.", "The formation energy is relative to bcc Ba, fcc Ag and fcc Al.", "Our list of phases has no other structure of this formula, so none was compared."], "values": {"formation_energy_eV_per_atom": -0.164, "energy_above_hull_meV_per_atom": 64, "cohesive_energy_eV_per_atom": 3.02, "band_gap_eV": 0.0, "states_at_fermi_level_per_eV_per_atom": 0.48, "unenhanced_sommerfeld_coefficient_mJ_per_K2_per_mol_of_atoms": 1.14, "density_g_per_cm3": 7.34, "volume_Å3_per_atom": 22.47, "magnetic_order": "none", "dimensions_of_bonding": 3, "is_polar": false, "nearest_neighbours_Å": {"Ag–Al": 2.76, "Ag–Ag": 2.8, "Ba–Ag": 3.45}, "neighbours": {"Ba": "15 Ag (3 at 3.45 and 12 at 3.70 Å), 3 Al at 3.45 Å and 2 Ba at 4.37 Å", "Ag1": "6 Ag at 2.80 Å, 3 Ba at 3.45 Å and 3 Al at 3.45 Å", "Ag2": "2 Al at 2.76 Å, 6 Ag (2 at 2.80, 2 at 2.92 and 2 at 3.05 Å) and 4 Ba at 3.70 Å [icosahedron]", "Al": "9 Ag (6 at 2.76 and 3 at 3.45 Å) and 3 Ba at 3.45 Å"}, "lowest_mixture_of_other_formulas": [{"formula": "BaAg5", "space_group": "P6/mmm", "share_of_atoms": 0.5, "formation_energy_eV_per_atom": -0.164, "structure_is_from": "the Materials Project"}, {"formula": "BaAg3Al2", "space_group": "Cmcm", "share_of_atoms": 0.5, "formation_energy_eV_per_atom": -0.292, "structure_is_from": "OQMD"}], "energy_above_that_mixture_meV_per_atom": 64}, "structure": {"cell": {"a": 5.971, "c": 4.367}, "sites": [["Ba", "1a", 0, 0, 0], ["Ag", "1c", "1/3", "2/3", 0], ["Ag", "3k", 0.5034, 0.4966, 0.5], ["Al", "1e", "2/3", "1/3", 0]], "relaxed_in": "r²SCAN", "before_relaxation": {"source": "a calculated one, made by putting other elements into a structure from the Materials Project or the Crystallography Open Database and relaxing it with the learned potential PET-OMat", "space_group": "P-6m2", "cell": {"a": 6.101, "c": 4.316}, "sites": [["Ba", "1a", 0, 0, 0], ["Ag", "1c", "1/3", "2/3", 0], ["Ag", "3k", 0.5047, 0.4953, 0.5], ["Al", "1e", "2/3", "1/3", 0]]}}, "notes_on_the_results": {"notes": ["No lower state came from starting with parallel spins."]}, "run_times": {"relaxation_and_ground_state": ["The learned potential PET-MAD, first guess at the structure, which DFT may not use (6 atoms): 16 s on 4 vCPUs (Intel Xeon).", "r²SCAN single point, 5 runs (6 atoms): from 7 s (288 k-points, light settings) to 20 s (891 k-points) on 4 vCPUs, summing to 68 s.", "r²SCAN relaxation (6 atoms, 324 k-points, 6 steps): 18 s on 4 vCPUs (Intel Xeon 6975P-C).", "r²SCAN single point with band energies (6 atoms, 441 k-points, bands at 152 k-points): 16 s on 4 vCPUs (Intel Xeon 6975P-C).", "Together these used 7.9 vCPU-minutes."]}}